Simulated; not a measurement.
{"film": "amorphous LaAlO₃", "guest": "Ga", "method": "Plane-wave PAW DFT in our DFT code, at Γ, in fixed periodic cells with one added atom of the guest. Many starts were proposed by a learned potential, and r²SCAN found every structure here, with a cutoff of 330 eV, coarse grids and a held total spin. Energies are single points at those structures, with a free spin and the program's search for lower electronic states, in r²SCAN, r²SCAN+rVV10 and PBEsol at 570 eV, and in HSE06 and DD-PBE0 at 510 eV. (The cutoffs are smooth, and the program's warnings quote their upper ends, 10% higher.) Another method may prefer another site, spin or path than r²SCAN's. DD-PBE0 is PBE0 with 1/ε∞ of exact exchange, here 0.29. A full shell with a wide gap was tested for a magnetic state only in r²SCAN. There is no spin–orbit coupling, and no thermal or zero-point term. A cell's highest filled and lowest empty Kohn–Sham levels are given where they lie at the guest, shifted for its images, which can put them outside the gap.", "cells": "The film is modelled by 6 periodic cells, with no surface, which were chosen from 8 for a low energy and a wide gap. First the learned potential PET-MAD-S 1.6 quenched them from the melt at a median rate of about 60 K/ps, with springs to keep hot anions from pairing. r²SCAN, in an earlier build of our DFT code, then aged each by keeping whichever of over 100 local disturbances lowered it, and r²SCAN+rVV10 relaxed it to zero stress. This record uses 2 of them.", "check_against_measurements": "We found no measured energy of solution or charge level to check these against. Ten ions' bonds in silica, two silicate glasses and As₂Se₃ were a mean of 3.7% from those in X-ray absorption, and mostly too long, which missed our mark of 3%. The measured ions have compensating charges nearby, which these lack, and six are in a glass of another composition.", "known_errors": "Cells scatter by a median 0.14 eV, and in 10 trials another seed's first search moved the stablest energy by a mean of 0.15 eV (each about 6% of a typical one), and at worst by 0.65 eV. In cells four times as large, 9 energies at charge +1 moved by a mean of 0.02 eV (about 1%), 16 at +2 by 0.10 eV (2%), and 10 at higher charges by 0.25 eV (5%), and at worst by 0.53 eV. About a tenth of charged sites have a potential that is centred away from the guest, and can be further off. VASP's r²SCAN, at the same structures, differed from 21 energies of solution by a mean of 0.04 eV (1.5%). A search twice as hard found a site over 0.1 eV lower for 16 of 81 charges, and ended that much higher for 3. Real films have rarer and deeper sites, and other defects, than a few small cells do, and their density may differ.", "film_alone": {"atoms_in_a_cell": {"Al": 21, "La": 21, "O": 63}, "density_g_per_cm3": 4.99, "r²SCAN_permittivity_at_Γ_as_a_median_of_three_cells": {"static": 16.14, "optical": 3.48}, "gap_at_Γ_eV": {"r²SCAN": 4.15, "r²SCAN+rVV10": 4.06, "PBEsol": 3.61, "HSE06": 5.2, "DD-PBE0": 6.3}}, "definitions": "An energy of solution is that of moving one atom from its own crystal (orthorhombic (α) Ga, relaxed in each semilocal method on a dense mesh), or from the vacuum, to the lowest site found in a cell. Any electrons go to or from the middle of that method's gap. A real contact sets another Fermi level, and each eV higher adds the charge × 1 eV, so a negative energy needn't mean that the metal dissolves. A charge is the whole cell's, and needn't be the guest's oxidation state. Its images are corrected by Kumagai and Oba's scheme. Charges from 0 to +3 were tried. A learned potential relaxed over 100 starts in a cell, in its voids and its bonds, and at each charge r²SCAN relaxed the lowest few and some others. In cell 1 r²SCAN also started from low sites found there for Mn, W and Au. In cell 2 r²SCAN also started from low sites found there for Cu, Mg and Co. The guest replaces no atom, so a slow reaction with the film could end lower. A charge has values only if r²SCAN leaves no loose electron, hole or spin in the film in at least half of the cells, though the film's own bonds may take up or give a pair of electrons. A level under 0 or over the gap lies in a band. Two of the film's atoms count as bonded up to 0.33 Å over their covalent radii's sum, unless both are Si, Ge, B or P and they share two or more N, O or C neighbours. A bond is listed as broken or made only if their distance also changes by over 0.5 Å, and a metal's contacts with metals, Si or Ge aren't listed.", "stablest_charge_at_mid-gap": {"r²SCAN": "+3", "r²SCAN+rVV10": "+3", "PBEsol": "+3", "HSE06": "+3", "DD-PBE0": "+3"}, "its_mean_energy_of_solution_eV": {"from_its_crystal": {"r²SCAN": -0.59, "r²SCAN+rVV10": -0.84, "PBEsol": -0.63}, "from_the_free_atom": {"r²SCAN": -3.43, "r²SCAN+rVV10": -3.88, "PBEsol": -3.7, "HSE06": -3.79, "DD-PBE0": -4.07}}, "references'_moments_μB": {"the_free_atom": 1.0}, "mean_charge_levels_over_the_valence_edge_eV": {"r²SCAN": {"+3/+1": 2.51, "+1/0": 3.85}, "r²SCAN+rVV10": {"+3/+1": 2.47, "+1/0": 3.82}, "PBEsol": {"+3/+1": 2.27, "+1/0": 3.5}, "HSE06": {"+3/+1": 3.35, "+1/0": 4.6}, "DD-PBE0": {"+3/+1": 3.98, "+1/0": 5.23}}, "methods_agree_on": {"the_stablest_charge": true, "the_sign_from_its_crystal": true, "the_sign_from_the_free_atom": true}, "by_charge": {"0": {"mean_from_its_crystal_eV": {"r²SCAN": 2.05, "r²SCAN+rVV10": 1.83, "PBEsol": 1.99}, "mean_from_the_free_atom_eV": {"r²SCAN": -0.79, "r²SCAN+rVV10": -1.2, "PBEsol": -1.07, "HSE06": -0.29, "DD-PBE0": -0.33}, "r²SCAN_lowest_sites": {"cell 1": {"from_its_crystal_eV": 2.42, "film's_bonds_changed": {"broken": {"Al–O": 1, "La–O": 8}, "made": {"La–O": 11}}, "neighbours_Å": "O 1.92, O 1.97, La 3.40, La 3.41", "guest's_Bader_charge_e": 0.74, "cell's_moment_μB": 1.0, "atoms_within_3.6_Å_of_the_guest_xyz": "O -0.94 -1.34 -1.00; O -0.28 -0.45 1.90; O 1.81 -1.95 0.85; Al 1.34 -1.02 2.24; O -1.28 2.42 1.38; O -1.47 1.56 -2.25; O 2.39 0.38 2.11; La 0.56 -1.07 -3.06; La 3.38 -0.30 -0.15; O -3.36 0.47 -0.18; Al -1.86 -2.78 -0.62; La 0.84 2.74 1.86; O 1.59 1.44 -2.69; O 0.55 3.21 -1.29; Al 0.04 2.29 -2.72; O 2.68 -1.16 -2.04"}, "cell 2": {"from_its_crystal_eV": 1.68, "film's_bonds_changed": {"broken": {"Al–O": 2, "La–O": 9}, "made": {"Al–O": 3, "La–O": 12}}, "neighbours_Å": "O 1.98, O 2.03, La 3.74", "guest's_Bader_charge_e": 0.34, "cell's_moment_μB": 1.0, "guest's_Hirshfeld_moment_μB": 0.27, "atoms_within_3.6_Å_of_the_guest_xyz": "O -1.73 0.82 0.50; O -0.24 0.31 -1.99; Al 0.74 -1.09 -2.50; O -1.90 -2.13 0.37; La -0.55 2.58 1.59; Al -0.64 -2.93 1.26; La 1.04 2.56 -1.80; O 2.00 1.68 2.08; O 0.09 -2.64 -2.07; O -0.97 0.51 3.24; O 0.95 -2.67 2.04; O 2.48 -0.72 -2.42"}}}, "+1": {"mean_from_its_crystal_eV": {"r²SCAN": 0.27, "r²SCAN+rVV10": 0.04, "PBEsol": 0.3}, "mean_from_the_free_atom_eV": {"r²SCAN": -2.57, "r²SCAN+rVV10": -2.99, "PBEsol": -2.77, "HSE06": -2.29, "DD-PBE0": -2.42}, "r²SCAN_lowest_sites": {"cell 1": {"from_its_crystal_eV": 0.36, "charge_correction_in_that_eV": 0.02, "film's_bonds_changed": {"broken": {"Al–O": 1, "La–O": 8}, "made": {"La–O": 12}}, "neighbours_Å": "O 1.92, O 1.98, La 3.38, La 3.39", "guest's_Bader_charge_e": 0.74, "cell's_moment_μB": 0, "highest_filled_level": {"over_the_film's_valence_edge_eV": 0.94, "share_on_the_guest": 0.47}, "atoms_within_3.6_Å_of_the_guest_xyz": "O -0.94 -1.34 -1.00; O -0.28 -0.46 1.90; Al 1.35 -1.03 2.23; O 1.83 -1.96 0.85; O -1.39 1.54 -2.22; O -1.31 2.45 1.38; O 2.38 0.39 2.10; La 0.55 -1.07 -3.09; O -3.30 0.37 -0.06; La 3.37 -0.29 -0.17; La 0.84 2.74 1.80; Al -1.86 -2.78 -0.62; O 1.67 1.43 -2.64; O 0.61 3.21 -1.24; Al 0.12 2.27 -2.67; O 2.65 -1.17 -2.04"}, "cell 2": {"from_its_crystal_eV": 0.19, "charge_correction_in_that_eV": 0.09, "film's_bonds_changed": {"broken": {"Al–O": 2, "La–O": 11}, "made": {"Al–O": 3, "La–O": 11}}, "neighbours_Å": "O 1.96, O 2.03, O 2.04, La 3.79", "guest's_Bader_charge_e": 0.72, "cell's_moment_μB": 0, "highest_filled_level": {"over_the_film's_valence_edge_eV": 1.3, "share_on_the_guest": 0.48}, "atoms_within_3.6_Å_of_the_guest_xyz": "O -1.54 1.11 0.51; O -1.21 -1.60 0.30; O -0.11 0.40 -1.99; Al 0.96 -0.91 -2.54; Al -0.33 -2.74 1.30; La -0.31 2.82 1.54; O 0.37 -2.47 -2.11; O -0.72 0.72 3.20; La -2.78 -0.42 1.93; O 1.22 -2.42 2.08; La 1.48 2.51 -1.90; O 2.23 1.89 2.00"}}}, "+2": {"mean_from_its_crystal_eV": {"r²SCAN": 0.53, "r²SCAN+rVV10": 0.26, "PBEsol": 0.58}, "mean_from_the_free_atom_eV": {"r²SCAN": -2.31, "r²SCAN+rVV10": -2.77, "PBEsol": -2.49, "HSE06": -2.24, "DD-PBE0": -2.45}, "r²SCAN_lowest_sites": {"cell 1": {"from_its_crystal_eV": 0.55, "charge_correction_in_that_eV": 0.23, "film's_bonds_changed": {"broken": {"Al–O": 1, "La–O": 8}, "made": {"La–O": 12}}, "neighbours_Å": "O 1.91, O 1.96, O 2.03, O 2.31", "guest's_Bader_charge_e": 1.34, "cell's_moment_μB": 1.0, "guest's_Hirshfeld_moment_μB": 0.42, "highest_filled_level": {"over_the_film's_valence_edge_eV": 1.75, "share_on_the_guest": 0.43}, "lowest_empty_level": {"over_the_film's_valence_edge_eV": 3.12, "share_on_the_guest": 0.36}, "atoms_within_3.6_Å_of_the_guest_xyz": "O 0.50 -0.72 1.70; O 0.00 -1.51 -1.24; O -2.03 0.08 -0.15; O -0.33 2.06 1.00; O -0.38 1.31 -2.39; Al 2.17 -1.22 1.91; Al -0.86 -3.02 -0.92; La -1.59 2.80 -0.75; La -1.93 -0.48 -2.70; La -1.54 -1.62 2.58; La 1.86 2.53 1.42; O 2.77 -2.17 0.60"}, "cell 2": {"from_its_crystal_eV": 0.51, "charge_correction_in_that_eV": 0.37, "film's_bonds_changed": {"broken": {"Al–O": 2, "La–O": 9}, "made": {"Al–O": 3, "La–O": 11}}, "neighbours_Å": "O 1.84, O 1.88, O 1.89", "guest's_Bader_charge_e": 1.27, "cell's_moment_μB": 1.0, "guest's_Hirshfeld_moment_μB": 0.46, "highest_filled_level": {"over_the_film's_valence_edge_eV": 0.86, "share_on_the_guest": 0.47}, "lowest_empty_level": {"over_the_film's_valence_edge_eV": 2.4, "share_on_the_guest": 0.43}, "atoms_within_3.6_Å_of_the_guest_xyz": "O -1.28 1.20 0.58; O 0.28 0.54 -1.78; O -1.04 -1.52 0.40; Al 1.25 -0.81 -2.45; Al -0.13 -2.65 1.40; O 0.57 -2.32 -1.96; La -2.61 -0.29 2.10; O 1.42 -2.26 2.14; La -0.17 2.98 1.70; O -0.54 0.83 3.31"}}}, "+3": {"mean_from_its_crystal_eV": {"r²SCAN": -0.59, "r²SCAN+rVV10": -0.84, "PBEsol": -0.63}, "mean_from_the_free_atom_eV": {"r²SCAN": -3.43, "r²SCAN+rVV10": -3.88, "PBEsol": -3.7, "HSE06": -3.79, "DD-PBE0": -4.07}, "r²SCAN_lowest_sites": {"cell 1": {"from_its_crystal_eV": -0.33, "charge_correction_in_that_eV": 0.62, "film's_bonds_changed": {"broken": {"Al–O": 1, "La–O": 7}, "made": {"La–O": 10}}, "neighbours_Å": "O 1.85, O 1.88, O 1.88, O 1.90", "guest's_Bader_charge_e": 1.92, "cell's_moment_μB": 0, "atoms_within_3.6_Å_of_the_guest_xyz": "O 0.77 -0.78 1.50; O 0.19 1.78 0.55; O 0.34 -1.26 -1.35; O -1.85 0.16 -0.36; O -0.06 1.43 -2.60; Al -0.48 -2.86 -1.12; Al 2.47 -1.18 1.69; O -1.40 -2.97 0.40; La -1.22 2.91 -1.00; La -1.18 -1.82 2.53; La -1.62 -0.32 -2.92; Al -3.32 0.40 0.60"}, "cell 2": {"from_its_crystal_eV": -0.85, "charge_correction_in_that_eV": 0.76, "film's_bonds_changed": {"broken": {"La–O": 20}, "made": {"La–O": 13}}, "neighbours_Å": "O 1.82, O 1.85, O 1.86, O 1.88", "guest's_Bader_charge_e": 1.92, "cell's_moment_μB": 0, "atoms_within_3.6_Å_of_the_guest_xyz": "O -0.89 -1.56 0.28; O 1.81 -0.10 -0.39; O 0.02 1.33 1.30; O -0.39 0.69 -1.70; O -2.57 0.93 0.40; Al -1.65 1.25 1.85; O 1.66 -1.50 2.01; Al 2.78 -0.83 0.85; Al -0.22 -0.43 -3.05; O 0.26 -2.06 -2.60; La 2.22 1.53 -2.04; La -3.23 -1.29 0.59; La -2.54 1.91 -1.67; La 0.46 -3.45 0.89"}}}}, "doubts": ["Some of these results are doubtful; see the notes after them."], "notes_on_the_results": {"doubts": ["At charge 0 in cell 1, in r²SCAN, r²SCAN+rVV10, PBEsol, HSE06 and DD-PBE0, an electron lies in the film, away from the guest."]}, "run_times": ["the guest's starting places, by geometry alone, 2 runs: 6 to 7 s each on 4 vCPUs (AMD EPYC).", "relaxations with a learned potential, and not DFT, 16 runs (106 atoms): 5 to 17 s each on one shared H100.", "relaxations at each charge, in r²SCAN at the searches' cutoff, in our DFT code, 2 runs (106 atoms): 2,366 to 4,776 s each on 8 vCPUs (Intel Xeon).", "relaxations at each charge, in r²SCAN at the searches' cutoff, in our DFT code, 11 runs (106 atoms): 135 to 1,654 s each on 4 vCPUs (AMD EPYC, AMD EPYC 9755, Intel Xeon).", "relaxations of the film with the guest taken out, in r²SCAN at the searches' cutoff, in our DFT code, 9 runs (105 atoms): 141 to 1,018 s each on 4 vCPUs (AMD EPYC, AMD EPYC 9755, Intel Xeon).", "single points in r²SCAN, with the search for lower states, in our DFT code, 9 runs (105 atoms): 51 to 327 s each on 8 vCPUs (AMD EPYC, AMD EPYC 9755, Intel Xeon).", "single points in r²SCAN, then r²SCAN+rVV10, then PBEsol, with the search for lower states, in our DFT code, 10 runs (105 to 106 atoms): 85 to 685 s each on 8 vCPUs (AMD EPYC, AMD EPYC 9755, Intel Xeon).", "single points in HSE06, then DD-PBE0, with the search for lower states, in our DFT code, 2 runs (105 atoms): 16 to 19 s each on one H200.", "single points in HSE06, then DD-PBE0, with the search for lower states, in our DFT code, 8 runs (106 atoms): 16 to 40 s each on one H100.", "the free atom in r²SCAN, in our DFT code (1 atoms): 166 s on 8 vCPUs (AMD EPYC).", "the free atom in r²SCAN+rVV10, in our DFT code (1 atoms): 173 s on 8 vCPUs (AMD EPYC).", "the free atom in PBEsol, in our DFT code (1 atoms): 154 s on 8 vCPUs (AMD EPYC).", "the free atom in HSE06, in our DFT code (1 atoms): 164 s on 8 vCPUs (AMD EPYC).", "the free atom in DD-PBE0, in our DFT code (1 atoms): 562 s on 8 vCPUs (Intel Xeon).", "the guest's own crystal, relaxed in r²SCAN, in our DFT code (4 atoms): 36 s on 8 vCPUs (AMD EPYC).", "the guest's own crystal, relaxed in r²SCAN+rVV10, in our DFT code (4 atoms): 31 s on 8 vCPUs (AMD EPYC).", "the guest's own crystal, relaxed in PBEsol, in our DFT code (4 atoms): 22 s on 8 vCPUs (AMD EPYC)."]}